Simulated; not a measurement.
{"formula": "Ca4AgO5", "space_group": "I4/m", "property": "magnetic moments under pressure", "method": {"name": "r²SCAN, from cells of slightly less and more volume with the shape and atoms relaxed, at 0 K", "program": "dft", "known_error": "In our tests of r²SCAN on three strongly magnetic metals, the net moment's fall with pressure was within 12% of the measured one in two of them, but three times too small in YFe₂, and in 29 crystals whose d ln m/d ln V was 1 or more, another meta-GGA found no magnetic order in half, and typically differed by a factor of two in the rest."}, "notes": ["The remaining notes are on the crystal's structure and ground state.", "Without a U, r²SCAN can turn an insulating oxide or halide with moments into a metal.", "r²SCAN can give a metal moments that are too large, or that the real one lacks, and can choose the wrong order."], "caution": "Some of these results are doubtful; see the notes after them.", "values": {"log_moment_slope_with_log_volume": null, "hydrostatic_bulk_modulus_GPa": null}, "structure": {"cell": {"a": 7.579, "c": 4.702}, "sites": [["Ag", "2a", 0, 0, 0], ["Ca", "8h", 0.2004, 0.3957, 0], ["O", "2b", 0, 0, 0.5], ["O", "8h", 0.1032, 0.6921, 0]], "relaxed_in": "r²SCAN", "starting_structure": "a calculated one from the Alexandria database"}, "ground_state": {"method": "r²SCAN", "program": "dft", "energy_above_hull_meV_per_atom": 41, "magnetic_order": "ferromagnetic", "kind_of_order_is_decided_in_this_method": false}, "notes_on_the_results": {"notes": ["Under pressure the cell's shape doesn't follow smoothly, so the numbers that follow may be far off, and don't count as results. With 2% less and more volume (steps of 0.02 in ln V), and the shape and atoms relaxed, in the same magnetic order, the pressure changes by +2.63 and −2.39 GPa, which is a bulk modulus of 126 GPa. Each 1% of volume changes a by 0.45% and c by 0.10%. The moments are too weak for a slope, at 0.022 μB per atom. From the squeezed cell to the stretched one, the integral of the spin density's size is 0.028, 0.022 and 0.021 μB per atom.", "In this method a strain lowers the structure's energy, so it is mechanically unstable, and these results are for it with its symmetry kept.", "The remaining notes are on the crystal's structure and ground state.", "The magnetic order is undecided, since the lowest states are too close to rank with confidence."]}, "run_times": {"this_property": ["r²SCAN relaxation in a fixed cell, 7 runs (10 atoms, 768 k-points, spin-polarised): from 16 s (1 step) to 39 s (4 steps) on 16 vCPUs (AMD EPYC), summing to 3.2 min."]}}